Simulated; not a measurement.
{"formula": "ScSbO3", "space_group": "C2/c", "property": "electric field gradients and quadrupole couplings", "method": {"name": "r²SCAN", "program": "dft", "known_error": "In our tests on 74 crystals, 83 quadrupole couplings of various elements lay typically 10% from the measured ones, and within 25% four times in five, though small ones can be far off."}, "notes": ["The gradients are for atoms at rest. Vzz is the tensor's principal value of largest size. A coupling is the size of eQVzz/h, for the isotope's tabulated quadrupole moment Q (Stone, IAEA, INDC(NDS)-0833, 2021). A site's number counts its element's sites in the structure's order.", "Spin–orbit coupling is left out, which can move the gradients at and beside Sb. In our tests it moved some heavy elements' by next to nothing, and Bi's in Bi₂Se₃ by over half.", "The remaining notes are on the crystal's structure and ground state.", "The gap in r²SCAN is typically 20 to 30% too narrow, by our tests."], "structure": {"cell": {"a": 9.857, "b": 5.871, "c": 10.071, "beta": 106.9}, "sites": [["Sc", "4c", 0.25, 0.25, 0], ["Sc", "4e", 0, 0.2416, 0.25], ["Sb", "8f", 0.1418, 0.3444, 0.645], ["O", "8f", 0.0872, 0.328, 0.0904], ["O", "8f", 0.1468, 0.4614, 0.8331], ["O", "8f", 0.1662, 0.0404, 0.3636]], "relaxed_in": "r²SCAN", "starting_structure": "a guess, made by putting other elements into another crystal's structure, and relaxing or resizing it with learned potentials"}, "values": {"sites": {"Sc1": {"Vzz_1e21_V_per_m2": 5.0, "asymmetry": 0.13, "isotope": "45Sc", "quadrupole_coupling_size_MHz": 26.6, "highest_NQR_line_MHz": 5.69}, "Sc2": {"Vzz_1e21_V_per_m2": 3.18, "asymmetry": 0.35, "isotope": "45Sc", "quadrupole_coupling_size_MHz": 16.9, "highest_NQR_line_MHz": 3.58}, "Sb": {"Vzz_1e21_V_per_m2": -37.1, "asymmetry": 0.36, "Vzz_axis": "at 54° to its shortest bond (to O)", "isotope": "121Sb", "quadrupole_coupling_size_MHz": 487, "highest_NQR_line_MHz": 143}, "O1": {"Vzz_1e21_V_per_m2": 6.15, "asymmetry": 0.32, "isotope": "17O", "quadrupole_coupling_size_MHz": 3.81, "highest_NQR_line_MHz": 1.12}, "O2": {"Vzz_1e21_V_per_m2": 5.79, "asymmetry": 0.33, "isotope": "17O", "quadrupole_coupling_size_MHz": 3.59, "highest_NQR_line_MHz": 1.05}, "O3": {"Vzz_1e21_V_per_m2": 6.13, "asymmetry": 0.48, "isotope": "17O", "quadrupole_coupling_size_MHz": 3.79, "highest_NQR_line_MHz": 1.09}}}, "ground_state": {"method": "r²SCAN", "program": "dft", "energy_above_hull_meV_per_atom": 74, "magnetic_order": "none"}, "notes_on_the_results": {"notes": ["By Löwdin's projections, Sb's p orbital along the axis of Vzz holds 0.83 electrons, and the two across it 0.53 each on average. These counts move charge from anions to cations, so they compare only between sites with like neighbours, and to about 0.03 electron. In our tests such counts followed large changes of a gradient, but not always those of about 10%."]}, "run_times": {"this_property": ["r²SCAN single point with electric field gradients (20 atoms, 192 k-points): 11 s on 16 vCPUs (AMD EPYC).", "r²SCAN single point (20 atoms, 192 k-points): 17 s on 16 vCPUs (AMD EPYC).", "Together these used 7.5 vCPU-minutes."]}}